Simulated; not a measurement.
{"formula": "SnCO3", "space_group": "Pnma", "property": "spin–orbit splittings at the band edges", "method": {"name": "r²SCAN with spin–orbit coupling", "program": "dft", "known_error": "In our tests on 11 semiconductors with no atom heavier than tellurium, r²SCAN's split-off energies were typically 5% under the measured ones (in Carrier and Wei, arXiv:cond-mat/0403409), while its gaps are usually too narrow, and its spin splittings have had only one test against measurement (Sakano et al., arXiv:1205.3005)."}, "notes": ["The bands, and so the gap, were made self-consistent with spin–orbit coupling, with no atom moved.", "The crystal has an inversion, which with time reversal keeps every level twofold, so no band's spins are split.", "Coordinates of k are in the reciprocal axes of the conventional cell.", "The remaining notes are on the crystal's structure and ground state.", "The gap in r²SCAN+rVV10 is typically 20 to 30% too narrow, by our tests."], "caution": "The crystal's structure or ground state is in some doubt; see the notes after the results.", "values": {"r²SCAN_gap_without_the_coupling_eV": 4.05, "r²SCAN_gap_with_the_coupling_eV": 4.02, "valence_top_at": "near k = (0.5, 0.33, 0)", "conduction_bottom_at": "Γ", "valence_spin_splitting_meV": 0, "valence_spin_splitting_coefficient_α_eV_Å": 0, "conduction_spin_splitting_meV": 0, "conduction_spin_splitting_coefficient_α_eV_Å": 0}, "structure": {"cell": {"a": 5.903, "b": 5.136, "c": 9.011}, "sites": [["Sn", "4c", 0.2492, 0.25, 0.0744], ["C", "4c", 0.3915, 0.25, 0.6705], ["O", "4c", 0.3975, 0.25, 0.5255], ["O", "8d", 0.116, 0.5322, 0.2392]], "relaxed_in": "r²SCAN+rVV10", "starting_structure": "a guess, made by putting other elements into another crystal's structure, and relaxing or resizing it with learned potentials"}, "ground_state": {"method": "r²SCAN+rVV10", "program": "dft", "energy_above_hull_meV_per_atom": 174, "magnetic_order": "none"}, "notes_on_the_results": {"notes": ["Without the coupling, neither edge is a threefold level that lies clear of the other bands, so no split-off energy is given.", "The remaining notes are on the crystal's structure and ground state.", "Learned potentials relaxed some other structures of this formula and put them higher, and DFT didn't calculate them, so one may still be lower."]}, "run_times": {"this_property": ["r²SCAN single point, 2 runs (20 atoms): 9 s (36 k-points) and 19 s (150 k-points) on 4 vCPUs (AMD EPYC).", "r²SCAN single point with band energies (20 atoms, 36 k-points, bands at 73 k-points): 9 s on 16 vCPUs (AMD EPYC).", "r²SCAN single point with band energies (20 atoms, 36 k-points, bands at 28 k-points): 15 s on 4 vCPUs (AMD EPYC).", "r²SCAN+SOC single point with band energies (20 atoms, 36 k-points, with a search for the band edges over many further k-points): 13 s on 16 vCPUs (AMD EPYC).", "Together these used 8.7 vCPU-minutes."]}}